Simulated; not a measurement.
{"formula": "KAu2", "space_group": "P6_3/mmc", "property": "Mössbauer parameters", "of": {"nucleus": "197Au"}, "method": {"name": "r²SCAN", "program": "dft", "known_error": "Those of linear gold(I) were 11 to 38% too small, and those of square-planar gold(III) up to 1.9 mm/s off, most of all where the measured one is near zero."}, "notes": ["Spin–orbit coupling is left out, which can move the gradients at and beside Au. In our tests it moved some heavy elements' by next to nothing, and Bi's in Bi₂Se₃ by over half.", "The line was fitted to shifts from −1.47 to +2.45 mm/s, so one outside that range may be further off."], "structure": {"cell": {"a": 5.659, "c": 9.852}, "sites": [["K", "4f", "1/3", "2/3", 0.0605], ["Au", "2a", 0, 0, 0], ["Au", "6h", 0.833, 0.666, 0.25]], "relaxed_in": "r²SCAN", "starting_structure": "a measured one from the Crystallography Open Database"}, "values": {"sites": {"Au1": {"isomer_shift_mm_per_s": null, "quadrupole_splitting_mm_per_s": -3.23, "Vzz_1e21_V_per_m2": -30.5, "asymmetry": 0, "Vzz_axis": "along c"}, "Au2": {"isomer_shift_mm_per_s": null, "quadrupole_splitting_mm_per_s": -2.83, "Vzz_1e21_V_per_m2": -26.4, "asymmetry": 0.24, "Vzz_axis": "at right angles to c"}}}, "ground_state": {"method": "r²SCAN", "program": "dft", "energy_above_hull_meV_per_atom": 0, "magnetic_order": "none"}, "notes_on_the_results": {"notes": ["The parameters are for atoms at rest. Velocities are for the γ ray of 77.3 keV. The splitting has the sign of eQVzz, for the ground level's tabulated quadrupole moment Q of +547 mb (Stone, IAEA, INDC(NDS)-0833, 2021). A site's number counts its element's sites in the structure's order.", "At Au1 the isomer shift comes out as +3.86 mm/s.", "At Au2 the isomer shift comes out as +2.64 mm/s.", "By Löwdin's projections in the DFT code, Au1's d orbitals hold 9.86 electrons, and dxy + dx²−y² − (dxz + dyz)/2 − dz² is +0.04, with z along the axis of Vzz; Au2's d orbitals hold 9.81 electrons, and dxy + dx²−y² − (dxz + dyz)/2 − dz² is +0.07, with z along the axis of Vzz. These counts move charge from anions to cations, so they compare only between sites with like neighbours, and to about 0.03 electron. A positive imbalance makes Vzz more positive, but uneven p orbitals, which aren't counted, often outweigh it.", "The isomer shift is against a source in Pt, from the density at the nucleus by a straight line that is fitted to the measured shifts of 12 sites. It misses those by nearly a fifth of their range, so the shift isn't given as a value."]}, "run_times": {"this_property": ["r²SCAN single point with electric field gradients (12 atoms, 847 k-points): 48 s on 4 vCPUs (Intel Xeon).", "r²SCAN single point with electric field gradients on a coarser k-mesh as a check (12 atoms, 405 k-points): 43 s on 4 vCPUs (Intel Xeon).", "r²SCAN single point (12 atoms, 405 k-points): 25 s on 4 vCPUs (AMD EPYC).", "Together these used 7.7 vCPU-minutes."]}}